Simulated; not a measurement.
{"formula": "La3IrPt2Sn3", "space_group": "P-62m", "property": "optical response and colour of a metal", "method": {"name": "r²SCAN", "program": "dft", "known_error": "In our tests on 21 metals, its reflectance near 633 nm missed the measured one by 4 percentage points in the median, but by 19 to 28 in copper, TiN and AuAl₂, and in an earlier test by 38 in VN."}, "notes": ["The spectrum is that of independent particles, without local fields or spin–orbit coupling. The free electrons' damping isn't calculated, but taken as 0.1 eV. The transitions between bands are smeared by 0.1 eV, and their lifetimes, which would smooth peaks and dips, are left out.", "A reflectance is a flat surface's at normal incidence, and the colour is that of its mirror reflection in daylight. They and ε are means over polarisations. The film is free-standing and has that mean ε, and the sunlight is AM1.5G. The sphere is far smaller than the wavelength, and a value for a range is a mean over photon energy.", "r²SCAN misplaces the f levels of La, so the transitions from or to them are unreliable.", "The lowest plasmon is taken as the first energy at which ε₁ rises through zero with an ε₂ under 2, or under 5 if that zero is sharp. The strongest peak of energy loss can lie far higher. Over 8 eV ε₁ often grazes zero, so the plasmon can be many eV wide, and another zero could have counted. Its energy hasn't been tested against measurement."], "structure": {"cell": {"a": 7.663, "c": 4.184}, "sites": [["La", "3f", 0.4133, 0, 0], ["Ir", "1a", 0, 0, 0], ["Pt", "2d", "1/3", "2/3", 0.5], ["Sn", "3g", 0.7563, 0, 0.5]], "relaxed_in": "r²SCAN", "starting_structure": "a calculated one from the Open Quantum Materials Database"}, "values": {"unscreened_plasma_energy_of_free_electrons_eV": 2.77, "least_unscreened_plasma_energy_over_polarisations_eV": 2.38, "polarisation_of_plasmon_and_onset": "along c", "lowest_plasmon_eV": 13.66, "interband_onset_eV": null, "reflectance_percent": {"450 nm": 48, "550 nm": 46, "633 nm": 53, "650 nm": 54}, "permittivity_at_633_nm": {"ε1": 3.7, "ε2": 21}, "interband_ε2": {"0.5 eV": 17, "0.75 eV": 10, "1 eV": 11, "1.25 eV": 18, "1.5 eV": 27, "2 eV": 20, "3 eV": 16, "5 eV": 11}, "colour_CIELAB": {"L*": 74, "a*": 5, "b*": 0, "C*": 5}, "sunlight_absorbed_by_an_opaque_piece_percent": 51, "daylight_through_a_10_nm_film_percent": 26, "width_of_hyperbolic_range_eV": 0.0, "absorption_of_a_small_sphere_in_water_um2_per_um3": {"400 to 700 nm": 12, "700 to 1350 nm": 3.1}, "mean_interband_ε2_from_800_to_2500_nm": 16}, "ground_state": {"method": "r²SCAN", "program": "dft", "energy_above_hull_meV_per_atom": 0, "magnetic_order": "none"}, "notes_on_the_results": {"notes": ["The free electrons' plasma energy is 2.77 eV (2.4 across c and 3.4 along c). The plasmon is given for light polarised along c, where the crystal conducts best. That polarisation's ε₁ first rises through zero at 0.68 eV, but with an ε₂ of 7.7 that is too damped to count as a plasmon. The lowest zero that is sharp, or has little loss, is the plasmon at 13.66 eV.", "Up to 8 eV, the mean ε₂ of the transitions between bands has a local peak of 31 at 1.6 eV. For light polarised along c, the ε₂ of the transitions between bands is already over 1 at 0.3 eV, the lowest energy that is looked at, so no onset is given. A clear window, in which it stays under 1 just above the plasmon, is looked for only where the plasmon lies under 5 eV.", "At 633 nm, by axis, ε is −0.53 + 23i across c and 12 + 17i along c. Depending on the polarisation, it reflects 56% across c and 46% along c, a contrast of 11 points by the unrounded values.", "The absorption of a small sphere of it in water has no strong, clear peak between 0.5 and 5 eV, but rises to 48 μm² per μm³ by 5 eV. The sphere's plasmon needs ε₁ near −3.5 and a small ε₂.", "From 5.08 eV to 5.44 eV, ε₁ is negative for one polarisation and positive for another, and that is the widest of several such stretches. But to count as hyperbolic it has to be larger in size than ε₂ in both, and no such range is 0.05 eV wide. Within that stretch it comes nearest at 5.20 eV, where ε is −4.1 + 10i across c and 1.0 + 9.8i along c."]}, "run_times": {"this_property": ["r²SCAN single point with independent-particle optics (9 atoms, 396 k-points, 177 bands, k·p interpolation between the k-points): 2.5 min on 4 vCPUs (AMD EPYC)."]}}